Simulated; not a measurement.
{"formula": "BaGaGeH", "space_group": "P3m1", "property": "effective masses", "method": {"name": "r²SCAN without spin–orbit coupling or phonons, as the bare bands' conductivity masses, averaged over each edge's carriers at 300 K", "program": "The DFT code and BoltzTraP2 26.3.1", "known_error": "In our tests against HSE06 with spin–orbit coupling, r²SCAN's mean masses were 8% off for the electrons of 12 semiconductors and 13% off for the holes of nine, which were mostly too light."}, "notes": ["A carrier's mass is the harmonic mean over directions.", "The distance to the next band is the least at one k-point, among the states within 0.1 eV of the edge.", "Spin–orbit coupling splits a degenerate valence top, and can make the holes' density-of-states mass lighter."], "structure": {"cell": {"a": 4.326, "c": 5.252}, "sites": [["Ba", "1a", 0, 0, 0], ["Ga", "1b", "1/3", "2/3", 0.4523], ["Ge", "1c", "2/3", "1/3", 0.5525], ["H", "1b", "1/3", "2/3", 0.1246]], "relaxed_in": "r²SCAN", "starting_structure": "a calculated one from the Materials Project"}, "values": {"electron_mass_mₑ": 0.053, "electron_masses_by_direction_mₑ": {"in the ab plane": 0.037, "along c": 0.4}, "electron_density_of_states_mass_mₑ": 0.073, "effective_density_of_conduction_states_at_300_K_per_cm3": 5e+17, "conduction_bottom_at": "A", "distance_to_the_next_conduction_band_eV": 1.52, "hole_mass_mₑ": 0.45, "hole_masses_by_direction_mₑ": {"in the ab plane": 0.34, "along c": 1.3}, "hole_density_of_states_mass_mₑ": 0.99, "effective_density_of_valence_states_at_300_K_per_cm3": 2.5e+19, "valence_top_at": "A", "distance_to_the_next_valence_band_eV": 0.0}, "ground_state": {"method": "r²SCAN", "program": "dft", "energy_above_hull_meV_per_atom": 0, "magnetic_order": "none"}, "notes_on_the_results": {"notes": ["Two bands meet at the valence top.", "The remaining notes are on the crystal's structure and ground state.", "At its size, the gap in r²SCAN is typically 20 to 40% too narrow, by our tests, and can be under half the real one."]}, "run_times": {"this_property": ["r²SCAN single point with band energies, 5 runs (4 atoms, 288 k-points): from 11 s (bands at 94 k-points) to 19 s (bands at 249 k-points) on 4 vCPUs (AMD EPYC), summing to 68 s.", "BoltzTraP2, band interpolation and Boltzmann transport (4 atoms, 4 bands, 533 irreducible k-points): 10 s on 4 vCPUs (AMD EPYC).", "Together these used 5.2 vCPU-minutes."]}}